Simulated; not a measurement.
{"formula": "C2H18N8O8P2", "space_group": "P-1", "property": "Seebeck coefficient against doping and temperature", "of": {"carriers": "electrons"}, "method": {"name": "Boltzmann equation at a constant relaxation time, on HSE06's bands with spin–orbit coupling, as our own script fitted them to its levels and r²SCAN's", "program": "The DFT code and BoltzTraP2 26.3.1", "known_error": "In our only tests with gaps over 1 eV in r²SCAN, on three oxides and TiCoSb, whose gaps reach 2.2 eV, it fell short of all 14 measured coefficients, typically by a third."}, "notes": ["BoltzTraP2 interpolated the bands from 217 k-points that symmetry leaves distinct, and misses further points near the edges by about 2 meV.", "Each mass is that of one parabolic band with as many electrons and the same conductivity or Seebeck coefficient.", "The values without an axis are for grains of all orientations side by side. In so low a symmetry the axes are the conductivity's principal ones, which are found anew at each doping and temperature.", "While one sign of carrier conducts, the coefficient depends on how the relaxation time changes with energy, and not on its length. The second set of values has scattering in proportion to the density of states, which in doped crystals missed measurements by more, nearly always falling short, and sometimes had the wrong sign.", "The highest power factor is sought among the dopings of 10¹⁷ to 10²¹ per cm³ that give the coefficient the carriers' own sign, and leave the Fermi level within 0.5 eV of the gap.", "Doping only moves the Fermi level in the static crystal's bands, which is crude at 10²¹ per cm³. Phonon drag and polarons are left out, and whether the crystal can be so doped or so heated isn't calculated.", "The remaining notes are on the crystal's structure and ground state.", "The gap in r²SCAN+rVV10 is typically 20 to 30% too narrow, by our tests."], "structure": {"cell": {"a": 6.736, "b": 6.649, "c": 7.363, "alpha": 84.74, "beta": 80.24, "gamma": 81.77}, "sites": [["C", "2i", 0.0567, 0.2425, 0.4457], ["H", "1a", 0, 0, 0], ["H", "1d", 0.5, 0, 0], ["H", "2i", 0.0752, 0.2329, 0.7211], ["H", "2i", 0.0888, 0.2382, 0.1655], ["H", "2i", 0.22, 0.7055, 0.6319], ["H", "2i", 0.221, 0.7159, 0.3945], ["H", "2i", 0.3142, 0.2156, 0.26], ["H", "2i", 0.4119, 0.3314, 0.6163], ["H", "2i", 0.4132, 0.086, 0.6369], ["H", "2i", 0.444, 0.488, 0.8447], ["P", "2i", 0.2874, 0.7487, 0.9995], ["O", "2i", 0.0572, 0.8239, 0.0336], ["O", "2i", 0.3086, 0.5829, 0.8544], ["O", "2i", 0.3624, 0.6537, 0.1741], ["O", "2i", 0.4071, 0.9213, 0.9067], ["N", "2i", 0.1536, 0.2425, 0.5897], ["N", "2i", 0.1608, 0.2318, 0.2765], ["N", "2i", 0.1454, 0.7494, 0.5231], ["N", "2i", 0.3668, 0.2147, 0.5606]], "relaxed_in": "r²SCAN+rVV10", "starting_structure": "a calculated one from the Materials Project"}, "values": {"net_doping_per_cm3": [1e+18, 1e+19, 1e+20, 1e+21], "seebeck_coefficient_microvolt_per_K": {"300 K": [-471, -278, -114, -44], "600 K": [-586, -390, -207, -84], "900 K": [-670, -473, -281, -123]}, "seebeck_coefficient_with_scattering_by_density_of_states_microvolt_per_K": {"300 K": [-410, -220, -74, 87], "600 K": [-516, -319, -136, 27], "900 K": [-590, -393, -199, -23]}, "seebeck_coefficient_by_axis_microvolt_per_K": {"best conducting": {"300 K": [-474, -281, -118, -43], "600 K": [-590, -393, -210, -88], "900 K": [-674, -476, -285, -127]}, "second": {"300 K": [-471, -278, -120, -56], "600 K": [-598, -402, -221, -94], "900 K": [-682, -484, -292, -128]}, "third": {"300 K": [-467, -272, -101, -20], "600 K": [-565, -368, -182, -55], "900 K": [-646, -448, -257, -104]}}, "conductivity_over_relaxation_time_1e18_per_ohm_m_s": {"300 K": [0.032, 0.32, 3.0, 14], "600 K": [0.024, 0.24, 2.1, 11], "900 K": [0.014, 0.14, 1.3, 8.1]}, "conductivity_over_relaxation_time_by_axis_1e18_per_ohm_m_s": {"best conducting": {"300 K": [0.041, 0.41, 4.0, 18], "600 K": [0.031, 0.31, 2.8, 14], "900 K": [0.019, 0.19, 1.7, 11]}, "second": {"300 K": [0.03, 0.29, 2.8, 15], "600 K": [0.023, 0.22, 2.1, 12], "900 K": [0.014, 0.14, 1.3, 8.8]}, "third": {"300 K": [0.026, 0.26, 2.3, 7.1], "600 K": [0.018, 0.17, 1.5, 5.7], "900 K": [0.0092, 0.091, 0.83, 4.4]}}, "fermi_level_above_the_conduction_band_bottom_eV": {"300 K": [-0.08, -0.01, 0.08, 0.24], "600 K": [-0.22, -0.1, 0.03, 0.2], "900 K": [-0.42, -0.24, -0.06, 0.15]}, "conductivity_mass_in_electron_masses": {"300 K": [0.87, 0.88, 0.93, 2.1], "600 K": [1.2, 1.2, 1.3, 2.7], "900 K": [2.0, 2.0, 2.2, 3.5]}, "seebeck_mass_in_electron_masses": {"300 K": [0.84, 0.85, 0.91, 1.5], "600 K": [1.0, 1.0, 1.1, 1.5], "900 K": [1.3, 1.3, 1.4, 1.6]}, "highest_power_factor_over_relaxation_time_1e10_W_per_m_K2_s": {"300 K": 4.0, "600 K": 10, "900 K": 14}, "doping_at_that_power_factor_per_cm3": {"300 K": 9e+19, "600 K": 2e+20, "900 K": 4e+20}, "seebeck_coefficient_at_that_power_factor_microvolt_per_K": {"300 K": -123, "600 K": -153, "900 K": -172}, "gap_of_these_bands_eV": 6.73}, "ground_state": {"method": "r²SCAN+rVV10", "program": "dft", "energy_above_hull_meV_per_atom": 96, "magnetic_order": "none"}, "notes_on_the_results": {"notes": ["The bands are r²SCAN's, corrected by a fit to HSE06's own levels at 37 k-points. Near the edges the fit misses a point that is left out of it by about 2 meV, on average.", "The bands have a gap of 6.73 eV, against a gap of 5.68 eV in r²SCAN with spin–orbit coupling.", "Within 0.3 eV of their bottom, the conduction bands have minima at Γ (one valley) and at the zone-boundary point k = (0.5, 0.5, 0) (one valley, 0.23 eV higher). Here k is in the reciprocal axes of the conventional cell. Valleys with a barrier of under 15 meV between them count as one."]}, "run_times": {"this_property": ["r²SCAN single point, 2 runs (38 atoms): 7 s (36 k-points) and 15 s (140 k-points) on 16 vCPUs (AMD EPYC).", "r²SCAN single point with band energies, 2 runs (38 atoms, 36 k-points): 8 s (bands at 37 k-points) and 17 s (bands at 125 k-points) on 16 vCPUs (AMD EPYC).", "r²SCAN+SOC single point with band energies, 5 runs (38 atoms, 36 k-points): from 24 s (bands at 7 k-points) to 74 s (bands at 71 k-points) on 16 vCPUs, summing to 3.8 min.", "Gaussian-process model of a hybrid's correction to the bands, 3 runs: 2 s each on 4 vCPUs (AMD EPYC), summing to 6 s.", "HSE06+SOC single point with band energies, 2 runs (38 atoms, 12 k-points, light settings): 2.4 min (bands at 18 k-points) and 2.5 min (bands at 12 k-points) on 16 vCPUs (Intel Xeon).", "BoltzTraP2, band interpolation and Boltzmann transport (38 atoms, 12 bands, 217 irreducible k-points): 5 s on 4 vCPUs (AMD EPYC).", "BoltzTraP2, band interpolation and search for valleys (38 atoms, 12 bands, 217 irreducible k-points): 3 s on 4 vCPUs (AMD EPYC).", "Together these used 2.5 vCPU-hours."]}}